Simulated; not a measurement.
{"formula": "La2NiCoO6", "space_group": "P2_1/c", "property": "orbital make-up of the electronic states", "method": {"name": "r²SCAN+U (U = 2.4 eV on Ni and 2.3 eV on Co), with Löwdin's projections of the states", "program": "our DFT code", "known_error": "In our tests on eleven compounds of Cr to Ni, VASP's U, which acts on other orbitals than our DFT code's, gave the d states 1 to 9 points more of the valence edge, in one made the lowest empty state another band's, and moved the d states' centre up by up to 0.4 eV and the anion's p down by up to 0.6 in the five where those were compared, while another choice of orbitals often changes a share by 10 to 60% of itself."}, "notes": ["Our DFT code projects the states on free atoms' orbitals, made orthogonal by Löwdin's method, and our own script averages over energy, so counts and shares are approximate.", "A shell's centre is the mean energy of the middle 80% of its filled states, over all its element's atoms, and its marks are the means around their 10% and 90% points. Its count includes its share of the bonds, so a formally empty shell has one too.", "What a shell has below the lowest energy that is counted, as in the 2s bands of N, O and F, is left out, so its count can be short.", "Energies are from the valence-band top, and states are counted down to −12 eV. A shell may have gaps between its marks, so its centre is a mean and needn't be a level. Weight in a distant band can pull a mark far out, and the centre too.", "The U lowers the filled states of the shell that it acts on and raises the empty ones, so these figures depend on its size.", "The shares of the highest filled and the lowest empty state are means over any states that are degenerate with them. Those within 0.3 eV can differ, since a flatter band nearby can outweigh that state.", "The rest of the states lies in shells that aren't named, such as most elements' outer s, or in no orbital, as between the atoms. Most metals' empty p shells aren't projected on, so their neighbours' counts and shares take in part of that weight.", "The d shell of La is wide enough to take in part of the neighbours' states, so its weight in the filled states can be too high.", "The f shell of La is empty in the free atom, so its count is mixed in from other states, and its weight in the filled states depends much on the projection.", "The remaining notes are on the crystal's structure and ground state.", "In our tests on oxides, the gap in r²SCAN with a U missed measured ones by 0.5 eV on average, and was about as often too wide as too narrow.", "r²SCAN+U can choose the wrong magnetic order, or give one to a crystal that really has none."], "caution": "The crystal's structure or ground state is in some doubt; see the notes after the results.", "structure": {"cell": {"a": 5.493, "b": 5.43, "c": 9.44, "beta": 125.4}, "sites": [["La", "4e", 0.254, 0.0171, 0.7501], ["Ni", "2a", 0, 0, 0], ["Co", "2d", 0.5, 0, 0.5], ["O", "4e", 0.1931, 0.0059, 0.2571], ["O", "4e", 0.2731, 0.7242, 0.0348], ["O", "4e", 0.3124, 0.235, 0.0339]], "relaxed_in": "r²SCAN+U (U = 2.4 eV on Ni and 2.3 eV on Co)", "starting_structure": "a calculated one from the Alexandria database"}, "values": {"filled_shells": {"La 5d": {"electrons_per_atom": 1.1, "centre_eV": -3.18, "lower_mark_eV": -5.4, "upper_mark_eV": -1.3}, "La 4f": {"electrons_per_atom": 0.2, "centre_eV": -2.26, "lower_mark_eV": -4.8, "upper_mark_eV": -1.0}, "Ni 3d": {"electrons_per_atom": 8.1, "centre_eV": -3.26, "lower_mark_eV": -5.6, "upper_mark_eV": -1.1}, "Co 3d": {"electrons_per_atom": 6.9, "centre_eV": -3.95, "lower_mark_eV": -6.1, "upper_mark_eV": -1.1}, "O 2p": {"electrons_per_atom": 4.9, "centre_eV": -2.82, "lower_mark_eV": -5.5, "upper_mark_eV": -1.0}}, "shares_within_0.3_eV_of_the_valence_band_top_percent": {"O 2p": 74, "Ni 3d": 20, "Co 3d": 2, "La 5d": 1, "the rest": 3}, "shares_within_0.3_eV_of_the_conduction_band_bottom_percent": {"O 2p": 47, "Co 3d": 39, "Ni 3d": 3, "La 5d": 1, "La 4f": 1, "the rest": 10}, "shares_of_the_highest_filled_state_percent": {"O 2p": 77, "Ni 3d": 20, "La 4f": 1, "the rest": 2}, "shares_of_the_lowest_empty_state_percent": {"O 2p": 41, "Co 3d": 40, "Ni 3d": 3, "La 4f": 2, "La 5d": 1, "the rest": 13}, "other_spins_edge_below_the_valence_band_top_eV": 0.57, "other_spins_edge_above_the_conduction_band_bottom_eV": 0.99, "top_and_bottom_have_opposite_spins": false}, "ground_state": {"method": "r²SCAN+U", "program": "our DFT code", "energy_above_hull_meV_per_atom": 0, "magnetic_order": "ferromagnetic"}, "notes_on_the_results": {"notes": ["The remaining notes are on the crystal's structure and ground state.", "The electrons with a U may settle in several states, and this is the lowest that a search found in this cell."]}, "run_times": {"this_property": ["Our DFT code, r²SCAN+U single point with density of states (20 atoms, 144 k-points, 800-point k-mesh for the density of states, spin-polarised): 2.4 min on 16 vCPUs (AMD EPYC)."]}}